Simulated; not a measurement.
{"formula": "CdZnSe2", "space_group": "P-4m2", "property": "relaxed structure and formation energy", "method": {"name": "r²SCAN+rVV10", "program": "dft", "known_error": "On compounds with a large volume per atom in our tests, it missed measured formation enthalpies by 0.06 eV per atom and volumes by 1.7% on average. Its competing phases and elements may have used one too. Put on one zero, their energies agreed within 0.13 meV per atom in nine of ten, but about one magnetic run in fifty ended in another state."}, "notes": ["A learned potential took the relaxation's first steps, and DFT finished it. No distortion of lower symmetry was looked for, except any that an order of spins or orbitals brings, so the crystal may be unstable against one.", "The hull is built from a list of measured and predicted phases of these elements, in the same method. Most of those were relaxed by a learned potential and then loosely by DFT, which in a few left the potential's cell as it was.", "The formation energy is relative to hcp Cd, hcp Zn and trigonal Se.", "The relaxed crystal is itself among the listed phases, one from the Materials Project.", "The gap in r²SCAN+rVV10 is typically 20 to 30% too narrow, by our tests."], "structure": {"cell": {"a": 4.125, "c": 5.939}, "sites": [["Cd", "1a", 0, 0, 0], ["Zn", "1c", 0.5, 0.5, 0.5], ["Se", "2g", 0, 0.5, 0.2739]], "relaxed_in": "r²SCAN+rVV10", "before_relaxation": {"source": "a calculated one from the Materials Project", "space_group": "P-4m2", "cell": {"a": 4.15, "c": 5.962}, "sites": [["Cd", "1a", 0, 0, 0], ["Zn", "1c", 0.5, 0.5, 0.5], ["Se", "2g", 0, 0.5, 0.2739]]}}, "values": {"formation_energy_eV_per_atom": -0.763, "energy_above_hull_meV_per_atom": 14, "cohesive_energy_eV_per_atom": 2.87, "band_gap_eV": 1.3, "gap_is_direct": true, "least_direct_gap_eV": 1.3, "density_g_per_cm3": 5.52, "volume_Å3_per_atom": 25.26, "magnetic_order": "none", "dimensions_of_bonding": 3, "is_polar": false, "nearest_neighbours_Å": {"Zn–Se": 2.46, "Cd–Se": 2.63}, "neighbours": {"Cd": "4 Se at 2.63 Å [CdSe₄ tetrahedron, angles 103 to 113°]", "Zn": "4 Se at 2.46 Å [ZnSe₄ tetrahedron, angles 107 to 114°]", "Se": "2 Zn at 2.46 Å and 2 Cd at 2.63 Å"}, "lowest_mixture_of_other_formulas": [{"formula": "CdSe", "space_group": "P6_3mc", "share_of_atoms": 0.5, "formation_energy_eV_per_atom": -0.726, "structure_is_from": "the Materials Project"}, {"formula": "ZnSe", "space_group": "F-43m", "share_of_atoms": 0.5, "formation_energy_eV_per_atom": -0.828, "structure_is_from": "the Materials Project"}], "energy_above_that_mixture_meV_per_atom": 14}, "measured": ["Measured on ZnCdSe2 (alloy, F-43m): band gap 2.1 eV (experimental value quoted from Adachi's 2009 compilation)."], "notes_on_the_results": {"notes": ["Through its 4 Se, Cd shares corners with 4 Cd (Cd–Se–Cd 103°) and 8 Zn. Through its 4 Se, Zn shares corners with 8 Cd and 4 Zn (Zn–Se–Zn 114°).", "Another structure of this formula, one built by analogy in space group I-42d, lies 10 meV per atom below the crystal. That structure has a formation energy of −0.773 eV per atom and 25.2 Å³ per atom, and is listed with 8 atoms in its primitive cell. On its own mesh of k-points, that structure's gap is 1.4 eV in r²SCAN+rVV10.", "No moments survive from a start with parallel spins.", "The band gap is direct, at Γ."]}, "run_times": {"relaxation_and_ground_state": ["r²SCAN+rVV10 single point, 2 runs (4 atoms): 6 s (392 k-points) and 7 s (96 k-points, spin-polarised) on 4 vCPUs.", "r²SCAN+rVV10 relaxation (4 atoms, 96 k-points, 5 steps): 10 s on 4 vCPUs (Intel Xeon 6975P-C).", "r²SCAN+rVV10 single point with band energies, 2 runs (4 atoms, 96 k-points): 4 s (bands at 3 k-points) and 8 s (bands at 78 k-points) on 4 vCPUs.", "Together these used 2.3 vCPU-minutes."]}}